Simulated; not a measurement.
{"formula": "WPt2", "space_group": "Cmcm", "property": "plasma frequency and Fermi velocity", "method": {"name": "r²SCAN", "program": "The DFT code and BoltzTraP2 26.3.1", "known_error": "In our tests on 28 metals, its plasma frequencies missed the measured ones by 13% in the median and were mostly too high, most of all in the magnets Fe and FeSn, at 1.7 and 2.6 times the measured."}, "notes": ["BoltzTraP2 interpolated the bands from 374 irreducible k-points. The sums over the Fermi surface are at 300 K, without spin–orbit coupling. The plasma frequency is Drude's, unscreened. All electrons are taken to have one mean free path λ, which isn't calculated. Correlations that make electrons heavier are left out."], "caution": "The crystal's structure or ground state is in some doubt; see the notes after the results.", "structure": {"cell": {"a": 8.317, "b": 4.836, "c": 4.538}, "sites": [["W", "4c", 0, 0.1797, 0.25], ["Pt", "8g", 0.1643, 0.6771, 0.25]], "relaxed_in": "r²SCAN", "starting_structure": "a calculated one from the Alexandria database"}, "values": {"plasma_frequency_eV": 3.96, "rms_fermi_velocity_1e5_m_per_s": 4.93, "resistivity_times_mean_free_path_1e-16_ohm_m2": 16.8, "lowest_plasma_frequency_eV": 2.5, "highest_plasma_frequency_eV": 5.34, "resistivity_times_mean_free_path_along_best_axis_1e-16_ohm_m2": 9.89, "resistivity_times_mean_free_path_along_worst_axis_1e-16_ohm_m2": 31.5}, "ground_state": {"method": "r²SCAN", "program": "dft", "energy_above_hull_meV_per_atom": 5, "magnetic_order": "none"}, "notes_on_the_results": {"notes": ["The plasma frequency is 5.34 eV along c, 3.51 along b and 2.50 along a, with a root mean square of 3.96. On their own k-mesh, these sums have 0.38 states per eV and atom at the Fermi level.", "The resistivity times λ is 9.89 × 10⁻¹⁶ Ω m² along c, 22.1 along b and 31.5 along a, with a harmonic mean of 16.8.", "The remaining notes are on the crystal's structure and ground state.", "The crystal lies 5 meV per atom above another structure of this formula, one from the Materials Project in space group Immm."]}, "run_times": {"this_property": ["r²SCAN single point with band energies, 2 runs (6 atoms, 504 k-points): 15 s (bands at 155 k-points) and 21 s (bands at 320 k-points) on 4 vCPUs (AMD EPYC).", "r²SCAN single point with band energies (6 atoms, 504 k-points, bands at 374 k-points): 9 s on 16 vCPUs (AMD EPYC).", "BoltzTraP2, band interpolation and Boltzmann transport, 2 runs (6 atoms, 4 bands): 6 s (374 irreducible k-points) and 7 s (155 irreducible k-points) on 4 vCPUs (AMD EPYC).", "Together these used 5.7 vCPU-minutes."]}}